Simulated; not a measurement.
{"formula": "YNiSi3", "space_group": "Cmmm", "property": "the elastic constants, and the bulk, shear and Young's moduli, in a hybrid", "method": {"name": "small strains in a hybrid, starting from the crystal as relaxed in PBE0", "program": "dft", "run_in": "PBE0", "as_run": ["The DFT code strained the relaxed crystal in PBE0. Its stresses are corrected for a coarse k-mesh by runs of r²SCAN. r²SCAN has next to no gap there, so a second coarse mesh checks that correction. With unscreened exchange a metal's shear constants may be further off."], "in_general": "The crystal is strained slightly along each independent direction, in the hybrid that relaxed it and its own magnetic order. Each cell's atoms are relaxed on a coarse k-mesh, and r²SCAN's change of stress on a fine one corrects for that, except in a magnetic or correlated insulator, or where a strain nearly closes r²SCAN's gap. The moduli are Hill's means at 0 K. The DFT code relaxes the crystal and each strained cell's atoms, and gives the stresses. Our own scripts combine them and fit the constants.", "caveats": ["Those differ slightly, which adds to the error of any difference between the runs, and can by itself fail a check."]}, "caution": "Some of these results are doubtful; see the notes after them.", "structure": {"cell": {"a": 3.908, "b": 20.903, "c": 3.935}, "sites": [["Y", "4i", 0, 0.1687, 0], ["Ni", "4j", 0, 0.3904, 0.5], ["Si", "4i", 0, 0.4439, 0], ["Si", "4j", 0, 0.0562, 0.5], ["Si", "4j", 0, 0.2823, 0.5]], "relaxed_in": "PBE0", "starting_structure": "a calculated one from the Materials Project"}, "values": {"bulk_modulus_in_GPa": 132, "shear_modulus_in_GPa": 98, "Young's_modulus_in_GPa": 236}, "notes_on_the_results": {"notes": ["The DFT code strained the relaxed crystal in PBE0. Its stresses are corrected for a coarse k-mesh by runs of r²SCAN. r²SCAN has next to no gap there, so a second coarse mesh checks that correction. With unscreened exchange a metal's shear constants may be further off.", "Elastic constants in GPa (atoms relaxed under strains of about 2%, x along a and y in the plane of a and b): C₁₁ = 266, C₁₂ = 72.6, C₁₃ = 51.1, C₂₂ = 329, C₂₃ = 65.0, C₃₃ = 235, C₄₄ = 90.5, C₅₅ = 86.8, C₆₆ = 104.", "A polycrystal, by Hill's mean: bulk modulus 132 GPa, shear modulus 98.3 GPa, Young's modulus 236 GPa, Poisson's ratio 0.20.", "A strain moves atoms by up to 0.10 Å, so a constant may depend on the strain's size.", "With 216 k-points on the coarse mesh in place of 100, the bulk and shear moduli are 132 and 98.3 GPa, and single strains' stiffnesses move by up to 6%.", "Held at PBE0's lattice and not its own, and with its atoms relaxed, r²SCAN gives a bulk modulus of 134 GPa and a shear modulus of 96.7 GPa."], "on_the_method": {"caveats": ["With 216 k-points on the coarse mesh in place of 100, the bulk and shear moduli are 132 and 98.3 GPa, and single strains' stiffnesses move by up to 6%."]}}, "run_times": {"this_calculation": ["r²SCAN relaxation in a fixed cell for the elastic constants, 7 runs (10 atoms, 15×15×15 k-mesh): from 57 s (4 steps) to 7.5 min (7 steps) on 16 vCPUs, summing to 22 min.", "PBE0 relaxation in a fixed cell for the elastic constants, 6 runs (10 atoms, 100 k-points): from 2.6 min (4 steps) to 12 min (5 steps) on 16 vCPUs, summing to 34 min.", "r²SCAN single point for the elastic constants, 12 runs (10 atoms): from 8 s (100 k-points) to 24 s (216 k-points) on 4 vCPUs (Intel Xeon), summing to 3.4 min.", "r²SCAN single point for the elastic constants, 6 runs (10 atoms, 15×15×15 k-mesh): 23 to 33 s each on 16 vCPUs (AMD EPYC), summing to 2.7 min.", "PBE0 single point for the elastic constants, 6 runs (10 atoms, 216 k-points): 2.1 to 12 min each on 16 vCPUs, summing to 27 min.", "Together these used 23 vCPU-hours."]}}